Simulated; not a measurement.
{"formula": "GdRu2SiP", "space_group": "I4mm", "property": "relaxed structure and formation energy", "method": {"name": "r²SCAN", "program": "dft", "known_error": "On compounds other than oxides and halides in our tests, it missed measured formation enthalpies by 0.06 eV per atom and volumes by 1.6% on average. Its competing phases and elements may have used any of our builds. Put on one zero, their energies agreed within 0.13 meV per atom in nine of ten, but about one magnetic run in fifty ended in another state."}, "notes": ["A learned potential took the relaxation's first steps, and DFT finished it. No distortion of lower symmetry was looked for, except any that an order of spins or orbitals brings, so the crystal may be unstable against one.", "The hull is built from a list of measured and predicted phases of these elements, in the same method. Most of those were relaxed by a learned potential and then loosely by DFT, which in a few left the potential's cell as it was.", "In our tests the cohesive energies of 22 transition metals missed by 0.4 eV per atom on average, and a compound carries its elements' errors in proportion.", "The states at the Fermi level are averaged over about 0.1 eV.", "Our list of phases has no other structure of this formula, so none was compared.", "r²SCAN can choose the wrong magnetic order in a metal."], "structure": {"cell": {"a": 4.104, "c": 9.613}, "sites": [["Gd", "2a", 0, 0, 0], ["Ru", "4b", 0, 0.5, 0.2457], ["Si", "2a", 0, 0, 0.3695], ["P", "2a", 0, 0, 0.6296]], "relaxed_in": "r²SCAN", "before_relaxation": {"source": "a calculated one from the Open Quantum Materials Database", "space_group": "I4mm", "cell": {"a": 4.122, "c": 9.642}, "sites": [["Gd", "2a", 0, 0, 0], ["Ru", "4b", 0, 0.5, 0.2465], ["Si", "2a", 0, 0, 0.3724], ["P", "2a", 0, 0, 0.6295]]}}, "values": {"formation_energy_eV_per_atom": -1.082, "energy_above_hull_meV_per_atom": 0, "cohesive_energy_eV_per_atom": 6.02, "band_gap_eV": 0.0, "states_at_fermi_level_per_eV_per_atom": 0.32, "unenhanced_sommerfeld_coefficient_mJ_per_K2_per_mol_of_atoms": 0.76, "density_g_per_cm3": 8.58, "volume_Å3_per_atom": 16.19, "magnetic_order": "antiferromagnetic", "kind_of_order_is_decided_in_this_method": true, "net_moment_μB_per_formula_unit": 0.0, "dimensions_of_bonding": 3, "is_polar": true, "nearest_neighbours_Å": {"Ru–P": 2.34, "Ru–Si": 2.37, "Gd–Ru": 3.13}, "neighbours": {"Gd": "8 Ru (4 at 3.13 and 4 at 3.19 Å), 4 P at 3.16 Å and 4 Si at 3.16 Å [1 more P at 3.56 Å]", "Ru": "2 P at 2.34 Å, 2 Si at 2.37 Å, 4 Ru at 2.90 Å and 4 Gd (2 at 3.13 and 2 at 3.19 Å)", "Si": "4 Ru at 2.37 Å, 1 P at 2.50 Å and 4 Gd at 3.16 Å [1 more Gd at 3.55 Å]", "P": "4 Ru at 2.34 Å, 1 Si at 2.50 Å and 4 Gd at 3.16 Å"}, "lowest_mixture_of_other_formulas": [{"formula": "Gd5Ru19P12", "space_group": "P-62m", "share_of_atoms": 0.379, "formation_energy_eV_per_atom": -0.918, "structure_is_from": "the Materials Project"}, {"formula": "GdRu2Si2", "space_group": "I4/mmm", "share_of_atoms": 0.368, "formation_energy_eV_per_atom": -0.942, "structure_is_from": "the Materials Project"}, {"formula": "GdP", "space_group": "Fm-3m", "share_of_atoms": 0.147, "formation_energy_eV_per_atom": -1.79, "structure_is_from": "the Materials Project"}, {"formula": "RuSi", "space_group": "P2_13", "share_of_atoms": 0.105, "formation_energy_eV_per_atom": -0.66, "structure_is_from": "the Materials Project"}], "energy_above_that_mixture_meV_per_atom": -54}, "notes_on_the_results": {"notes": ["Through its 4 P, Gd shares edges with 4 Gd, and corners with 4 Gd (Gd–P–Gd 134°). That count leaves out Ru and Si.", "The formation energy is relative to ferromagnetic hcp Gd, hcp Ru, diamond Si and black P (measured enthalpies usually start from red P or else from white P, which lies higher).", "The relaxed crystal is itself among the listed phases, one from OQMD."]}, "run_times": {"relaxation_and_ground_state": ["The learned potential PET-OMat, first guess at the structure, which DFT may not use (5 atoms): 10 s on 4 vCPUs (AMD EPYC).", "r²SCAN single point, 9 runs (spin-polarised): from 9 s (5 atoms, 128 k-points) to 29 s (10 atoms, 216 k-points, light settings) on 4 vCPUs, summing to 2.4 min.", "r²SCAN single point, 2 runs (10 atoms, spin-polarised): 15 s (256 k-points, light settings) and 35 s (576 k-points) on 16 vCPUs (Intel Xeon).", "r²SCAN relaxation (5 atoms, 512 k-points, spin-polarised, 5 steps): 13 s on 4 vCPUs (AMD EPYC).", "r²SCAN single point with band energies (10 atoms, 576 k-points, bands at 414 k-points, spin-polarised): 79 s on 16 vCPUs (Intel Xeon).", "Together these used 45 vCPU-minutes."]}}